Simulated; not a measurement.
{"formula": "La2YNi", "space_group": "Cmcm", "property": "relaxed structure and formation energy", "method": {"name": "r²SCAN", "program": "dft", "known_error": "On alloys and other crystals with few anions or none in our tests, it missed measured formation enthalpies by 0.05 eV per atom and volumes by 1.5% on average. Its competing phases and elements may have used any of our builds. Put on one zero, their energies agreed within 0.13 meV per atom in nine of ten, but about one magnetic run in fifty ended in another state."}, "notes": ["A learned potential took the relaxation's first steps, and DFT finished it. No distortion of lower symmetry was looked for, except any that an order of spins or orbitals brings, so the crystal may be unstable against one.", "The hull is built from a list of measured and predicted phases of these elements, in the same method. Most of those were relaxed by a learned potential and then loosely by DFT, which in a few left the potential's cell as it was.", "In our tests the cohesive energies of 22 transition metals missed by 0.4 eV per atom on average, and a compound carries its elements' errors in proportion.", "The states at the Fermi level are averaged over about 0.1 eV.", "The formation energy is relative to double hcp La, hcp Y (ferromagnetic in r²SCAN, unlike the real metal; the moments lower that metal by about 40 meV per Y atom) and ferromagnetic fcc Ni."], "caution": "Some of these results are doubtful; see the notes after them.", "values": {"formation_energy_eV_per_atom": -0.12, "energy_above_hull_meV_per_atom": 67, "cohesive_energy_eV_per_atom": 4.28, "band_gap_eV": 0.0, "states_at_fermi_level_per_eV_per_atom": 0.88, "unenhanced_sommerfeld_coefficient_mJ_per_K2_per_mol_of_atoms": 2.08, "density_g_per_cm3": 6.14, "volume_Å3_per_atom": 28.74, "magnetic_order": "ferromagnetic", "kind_of_order_is_decided_in_this_method": true, "net_moment_μB_per_formula_unit": 0.44, "dimensions_of_bonding": 3, "is_polar": false, "nearest_neighbours_Å": {"Y–Ni": 2.76, "La–Ni": 2.8}, "neighbours": {"La": "3 Ni (1 at 2.80 and 2 at 3.08 Å), 4 La (1 at 3.33, 2 at 3.49 and 1 at 3.65 Å) and 4 Y (2 at 3.60 and 2 at 3.74 Å)", "Y": "1 Ni at 2.76 Å and 8 La (4 at 3.60 and 4 at 3.74 Å)", "Ni": "1 Y at 2.76 Å and 6 La (2 at 2.80 and 4 at 3.08 Å)"}, "shortest_distances_of_other_pairs_Å": {"Y–Y": 3.88}, "lowest_mixture_of_other_formulas": [{"formula": "YNi", "space_group": "Pnma", "share_of_atoms": 0.5, "formation_energy_eV_per_atom": -0.374, "structure_is_from": "the Materials Project"}, {"formula": "La", "share_of_atoms": 0.5}], "energy_above_that_mixture_meV_per_atom": 67}, "structure": {"cell": {"a": 5.044, "b": 11.978, "c": 7.613}, "sites": [["La", "8f", 0, 0.1512, 0.0312], ["Y", "4c", 0, 0.4679, 0.25], ["Ni", "4c", 0, 0.6987, 0.25]], "relaxed_in": "r²SCAN", "before_relaxation": {"source": "a calculated one from the Alexandria database", "space_group": "Cmcm", "cell": {"a": 5.044, "b": 12.033, "c": 7.58}, "sites": [["La", "8f", 0, 0.1493, 0.0297], ["Y", "4c", 0, 0.468, 0.25], ["Ni", "4c", 0, 0.6969, 0.25]]}}, "notes_on_the_results": {"notes": ["Another structure of this formula, one from Alexandria in space group Pnma, lies 41 meV per atom below the crystal. That structure has a formation energy of −0.161 eV per atom and 29.2 Å³ per atom, and is listed with 16 atoms in its primitive cell. On its own mesh of k-points, that structure's gap is zero in r²SCAN.", "DFT often gives a metal weak moments that the real one lacks, so this one's may not be real."]}, "run_times": {"relaxation_and_ground_state": ["The learned potential PET-OMat, first guess at the structure, which DFT may not use (8 atoms): 7 s on 4 vCPUs (AMD EPYC).", "r²SCAN single point, 10 runs (8 atoms): from 11 s (160 k-points, light settings) to 88 s (160 k-points, spin-polarised, light settings) on 4 vCPUs (Intel Xeon), summing to 6.9 min.", "r²SCAN single point (8 atoms, 480 k-points, spin-polarised): 44 s on 16 vCPUs (Intel Xeon).", "r²SCAN relaxation (8 atoms, 192 k-points, spin-polarised, 7 steps): 36 s on 16 vCPUs (Intel Xeon).", "r²SCAN single point with band energies (8 atoms, 480 k-points, bands at 172 k-points, spin-polarised): 61 s on 16 vCPUs (Intel Xeon).", "Together these used 66 vCPU-minutes."]}}